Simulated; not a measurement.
{"formula": "La2Co", "space_group": "Pnma", "property": "electric field gradients and quadrupole couplings", "method": {"name": "r²SCAN", "program": "dft", "known_error": "In our tests on 74 crystals, 83 quadrupole couplings of various elements lay typically 10% from the measured ones, and within 25% four times in five, though small ones can be far off."}, "notes": ["The gradients are for atoms at rest. Vzz is the tensor's principal value of largest size. A coupling is the size of eQVzz/h, for the isotope's tabulated quadrupole moment Q (Stone, IAEA, INDC(NDS)-0833, 2021). A site's number counts its element's sites in the structure's order.", "The remaining notes are on the crystal's structure and ground state.", "r²SCAN puts the magnetic metals Cr, Fe and Co too low in energy beside many of their compounds, so one that has been made can seem unstable, most of all where that element is among its competing phases."], "caution": "Some of these results are doubtful; see the notes after them.", "structure": {"cell": {"a": 7.034, "b": 5.44, "c": 8.309}, "sites": [["La", "4c", 0.0268, 0.25, 0.1563], ["La", "4c", 0.119, 0.25, 0.6114], ["Co", "4c", 0.2489, 0.25, 0.9539]], "relaxed_in": "r²SCAN", "starting_structure": "a calculated one from the Open Quantum Materials Database"}, "values": {"sites": {"La1": {"Vzz_1e21_V_per_m2": 13.3, "asymmetry": 0.23, "isotope": "139La", "quadrupole_coupling_size_MHz": 66.4, "highest_NQR_line_MHz": 14.2}, "La2": {"Vzz_1e21_V_per_m2": 6.49, "asymmetry": 0.67, "isotope": "139La", "quadrupole_coupling_size_MHz": 32.3, "highest_NQR_line_MHz": 6.6}, "Co": {"Vzz_1e21_V_per_m2": 12.2, "asymmetry": 0.56, "Vzz_axis": "towards a neighbouring La", "isotope": "59Co", "quadrupole_coupling_size_MHz": 124, "highest_NQR_line_MHz": 25.7}}}, "ground_state": {"method": "r²SCAN", "program": "dft", "energy_above_hull_meV_per_atom": 30, "magnetic_order": "none"}, "notes_on_the_results": {"notes": ["By Löwdin's projections, Co's d orbitals hold 7.95 electrons, and dxy + dx²−y² − (dxz + dyz)/2 − dz² is +0.09, with z along the axis of Vzz. These counts move charge from anions to cations, so they compare only between sites with like neighbours, and to about 0.03 electron. A positive imbalance makes Vzz more positive, but uneven p orbitals, which aren't counted, often outweigh it.", "At La1 and La2, a coarser mesh of k-points may change the gradient by up to a quarter, or by 0.04 × 10²¹ V/m² where it is small.", "The remaining notes are on the crystal's structure and ground state.", "Learned potentials relaxed some other structures of this formula and put them higher, and DFT didn't calculate them, so one may still be lower."]}, "run_times": {"this_property": ["r²SCAN single point with electric field gradients, 2 runs (12 atoms): 15 s (280 k-points) and 21 s (588 k-points) on 16 vCPUs (AMD EPYC).", "r²SCAN single point (12 atoms, 280 k-points): 21 s on 16 vCPUs (AMD EPYC).", "Together these used 15 vCPU-minutes."]}}